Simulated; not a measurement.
{"material": "amorphous SiO₂/largely crystalline HfO₂ with an oxide layer of 50% La and 50% Nb, at 10.9×10¹⁴ cations/cm²", "family": "thinner and thicker dipole layers between amorphous silica and largely crystalline hafnia", "design": {"dopant": "La", "codopant": "Nb", "share": 50, "cations": 12}, "added_cations_1e14_per_cm2": {"La": 5.44, "Nb": 5.44}, "method": "Learned potentials made this structure. NEP89 quenched the two films, and PET-MAD relaxed them, and then, with every mass set to 25 u, melted the middle of the stack at 5000 K, held it at 3200 K for 4.5 ps, cooled it to 1400 K in 9 ps and then to 100 K, and relaxed it. r²SCAN at 500 eV (PAW, Γ point, dipole correction) then relaxed it for up to 12 steps, towards 0.12 eV/Å. Atoms tagged 0 stayed where the potentials put them, and those tagged 2 moved as one body. The undoped stacks' and crystalline oxides' values were calculated beforehand in the DFT code, with the same PAW files. A threshold shift is the vacuum step of a blank, which is the same stack with a layer of HfO₂, less this stack's. The blank's layer has as many cations as this one. What HSE06 adds to the blank is taken from a blank with eight. No cell was tested for whether bonds still join the silica to the hafnia.", "check_against_measurements": "At this dose the method failed its check. With La, Al and Y, mean shifts from the blank were 0.37 V off, where predicting no shift gives 0.29, though the three came out in the measured order. From the stack with no layer, which wasn't the check's zero, they were 0.20 V off. The measured values were interpolated or scaled from other doses, and the other elements and quantities are unchecked at this one. Measured with La alone, in other stacks: −55 mV for each 10¹⁴/cm² (Suarez-Segovia et al., IEEE Electron Device Letters), and −0.35 V from a cap of unknown dose (Sato et al., VLSI Symposium 2008). No measured shift was compared for Nb.", "limits": "There is no silicon channel, gate metal or fixed charge, and the layer was put at the interface by hand. The potentials have no explicit long-range electrostatics. PET-MAD's energies favour large dipoles more than r²SCAN's do, so it probably exaggerates differences between layers. The slab's free faces can set its gap. The melt's height is fixed by an assumed volume for each oxide, which the added thickness mostly repeats.", "note": "This is one small glass. Its step scatters from glass to glass by 0.6 to 1.2 V, depending on the layer, so only the mean of many is a prediction. A state's shares are as the DFT code divides it among the atoms, and another division would give other shares.", "zero_of_the_shifts": "The blank only adds HfO₂ to HfO₂, which should shift nothing, yet its vacuum step lies 0.41 ± 0.05 V from that of the stack with no layer, for an unknown cause. So the zero of these shifts is unsure by about that much, and those from the blank were mostly more negative than the measured ones.", "threshold_shift_of_all_cells_V": {"mean": -0.447, "standard_error": 0.075, "cells": 128, "mean_from_the_stack_with_no_layer": -0.037}, "r2SCAN": {"vacuum_step_hafnia_less_silica_eV": -0.722, "slab_gap_eV": 3.751, "highest_filled_state_shares": {"O": 0.95, "Si": 0.0, "Hf": 0.05, "La": 0.0, "Nb": 0.0}, "lowest_empty_state_shares": {"O": 0.34, "Si": 0.0, "Hf": 0.02, "La": 0.03, "Nb": 0.61}, "threshold_shift_V": -0.731, "largest_force_left_eV_per_angstrom": 0.094, "dopants": {"La": {"effective_coordination_number": 5.94, "oxygen_bond_angstrom": 2.457, "share_of_its_oxygens_on_Si": 0.44, "share_of_its_oxygens_on_Hf": 0.28}, "Nb": {"effective_coordination_number": 4.48, "oxygen_bond_angstrom": 1.901, "share_of_its_oxygens_on_Si": 0.23, "share_of_its_oxygens_on_Hf": 0.35}}, "Si_O_Si_bridges": 40, "oxygens_on_one_Si": 15, "O_O_bonds": 0}, "structure_from_the_learned_potentials": {"cell_angstrom": [10.5, 10.5, 31.0], "elements": "O Si O Si O O Si Si O Si O Si O O O O Si O O O O Si Si O O O Si O O O O O Si O O O O Si O O O O Si O O Si Si Si O O O Si O O Si O O O O O O Si Si O O O O O Si Si Si Si O O O O O Hf O Hf O Hf O O O O Hf O O O Hf O O O Hf Hf O O O O O Hf O O O Hf O O O O O Hf Hf Hf Hf Hf Hf O O Hf O O O O Hf Hf O Hf O O Hf O Hf O O O O Hf Hf Hf O O O O O O O O La Nb O O O O La La Nb O La O Nb O O O O O O Nb O La O O La O O O Nb O O Nb", "tags": "110001111000001110101000011001101010100010010100000011001001111111111100121211121111221212211211111221221222122112122122212212122222111122121211111111111111111111111111111111111111", "positions_angstrom": [[1.047, 5.998, 14.769], [7.794, 3.07, 11.074], [5.775, 4.204, 5.507], [0.482, 7.724, 6.15], [7.397, 4.171, 7.516], [2.941, 3.658, 9.884], [5.299, 9.991, 10.474], [5.669, 10.315, 13.611], [7.225, 3.727, 12.413], [7.151, 4.893, 6.07], [1.87, 5.605, 8.385], [2.647, 4.184, 8.396], [4.549, 8.046, 6.408], [10.038, 4.964, 7.381], [7.012, 2.805, 9.638], [9.236, 3.763, 10.728], [5.818, 7.054, 9.857], [0.224, 9.252, 5.606], [7.313, 7.761, 9.845], [6.677, 8.81, 7.521], [4.965, 9.307, 14.592], [1.114, 0.074, 6.058], [10.056, 5.0, 5.75], [2.691, 8.866, 8.311], [0.391, 0.531, 7.426], [10.486, 1.672, 12.408], [2.633, 3.696, 11.462], [0.072, 7.45, 7.725], [1.223, 1.496, 5.277], [10.295, 5.954, 9.919], [9.496, 0.168, 14.742], [8.544, 4.627, 5.246], [3.061, 9.101, 9.84], [0.797, 4.043, 5.27], [1.893, 10.031, 13.496], [3.434, 2.932, 5.561], [6.678, 10.241, 9.676], [5.918, 7.465, 7.039], [4.088, 4.281, 7.66], [10.306, 6.548, 5.268], [5.66, 5.635, 13.717], [8.363, 1.619, 7.611], [0.286, 5.98, 8.406], [8.074, 1.509, 11.599], [2.669, 10.062, 6.111], [1.554, 8.519, 17.222], [9.507, 0.617, 8.234], [7.537, 9.067, 8.866], [5.611, 6.534, 8.331], [2.092, 7.518, 6.098], [8.942, 9.605, 8.338], [4.738, 3.371, 6.464], [5.433, 1.376, 13.922], [9.889, 0.912, 9.823], [7.131, 2.637, 8.001], [1.788, 3.089, 7.523], [1.199, 4.442, 11.625], [5.706, 2.26, 7.234], [6.842, 6.506, 6.102], [7.016, 8.517, 20.687], [3.861, 0.053, 9.968], [8.86, 9.566, 13.696], [4.635, 5.858, 12.51], [9.684, 5.872, 12.46], [5.493, 6.084, 11.063], [5.384, 10.028, 12.035], [4.761, 8.389, 10.041], [2.018, 8.627, 10.88], [9.528, 0.811, 11.406], [10.183, 4.986, 11.244], [1.808, 2.898, 5.886], [3.081, 8.616, 6.746], [1.03, 4.277, 17.206], [2.018, 9.082, 25.75], [9.402, 0.048, 21.978], [5.518, 9.08, 25.746], [4.158, 8.49, 20.564], [0.24, 7.002, 21.624], [0.886, 0.602, 19.888], [3.769, 2.683, 25.312], [3.647, 0.436, 20.012], [3.652, 1.678, 21.621], [5.9, 4.71, 18.282], [6.671, 6.708, 16.137], [3.771, 4.152, 23.922], [7.271, 4.151, 23.93], [5.188, 4.139, 20.1], [2.027, 6.639, 25.695], [0.133, 8.606, 20.249], [0.268, 4.155, 23.934], [7.268, 2.678, 25.317], [2.052, 0.246, 22.11], [5.438, 0.43, 21.965], [9.018, 6.638, 25.702], [3.691, 6.864, 21.625], [0.328, 1.627, 21.532], [9.166, 3.71, 15.156], [8.98, 9.845, 18.556], [3.586, 5.539, 20.106], [2.022, 3.831, 25.742], [7.273, 1.426, 23.731], [5.55, 9.924, 20.04], [3.777, 6.68, 23.736], [0.261, 1.429, 23.736], [0.314, 5.593, 20.178], [5.521, 5.27, 24.218], [0.266, 9.401, 23.937], [7.272, 6.679, 23.74], [2.011, 5.566, 22.15], [3.767, 9.4, 23.93], [9.017, 3.83, 25.75], [9.144, 4.246, 20.285], [1.911, 4.324, 20.558], [3.77, 7.932, 25.323], [2.097, 9.514, 20.387], [0.268, 7.934, 25.33], [9.019, 5.271, 24.226], [5.145, 3.031, 21.89], [5.52, 1.387, 25.682], [7.269, 7.931, 25.326], [3.768, 1.426, 23.731], [2.568, 7.94, 16.05], [7.271, 9.398, 23.932], [5.52, 6.636, 25.696], [6.021, 1.752, 17.545], [0.267, 2.683, 25.32], [3.361, 3.033, 19.815], [5.52, 0.014, 24.213], [0.271, 6.681, 23.745], [9.017, 9.082, 25.754], [2.017, 0.018, 24.219], [5.516, 3.828, 25.743], [7.433, 6.63, 21.519], [3.484, 6.946, 12.708], [1.119, 7.06, 17.798], [1.959, 2.853, 21.986], [2.017, 1.391, 25.687], [9.017, 0.018, 24.22], [6.986, 2.048, 21.545], [2.022, 5.271, 24.22], [8.966, 7.968, 21.927], [9.015, 1.388, 25.693], [8.991, 2.599, 21.585], [9.071, 5.462, 22.091], [8.924, 5.691, 16.919], [9.084, 8.045, 14.058], [5.923, 2.221, 19.512], [7.467, 0.431, 20.366], [4.386, 3.413, 14.961], [1.849, 5.904, 16.368], [9.446, 9.844, 12.138], [0.385, 9.423, 16.603], [2.083, 2.155, 14.904], [6.396, 3.054, 15.949], [7.726, 2.072, 14.252], [2.182, 1.603, 18.089], [9.402, 0.163, 16.911], [10.32, 1.725, 17.172], [4.918, 8.318, 16.55], [5.576, 10.278, 18.06], [9.651, 3.985, 16.926], [1.996, 8.024, 21.801], [0.391, 3.096, 19.972], [7.305, 10.084, 13.688], [7.137, 4.066, 20.83], [2.397, 9.417, 18.275], [6.011, 7.481, 18.524], [8.809, 9.45, 20.547], [3.82, 4.405, 12.324], [1.398, 7.703, 13.005], [5.53, 5.915, 21.887], [8.624, 3.516, 18.418], [8.043, 5.904, 14.205], [2.677, 2.182, 12.069], [7.652, 0.808, 16.558], [4.148, 2.027, 16.983], [7.038, 6.128, 17.905], [8.124, 6.118, 19.645], [3.56, 5.308, 16.204], [1.611, 1.291, 13.383]]}, "structure_after_r2SCAN": {"cell_angstrom": [10.5, 10.5, 31.0], "elements": "O Si O Si O O Si Si O Si O Si O O O O Si O O O O Si Si O O O Si O O O O O Si O O O O Si O O O O Si O O Si Si Si O O O Si O O Si O O O O O O Si Si O O O O O Si Si Si Si O O O O O Hf O Hf O Hf O O O O Hf O O O Hf O O O Hf Hf O O O O O Hf O O O Hf O O O O O Hf Hf Hf Hf Hf Hf O O Hf O O O O Hf Hf O Hf O O Hf O Hf O O O O Hf Hf Hf O O O O O O O O La Nb O O O O La La Nb O La O Nb O O O O O O Nb O La O O La O O O Nb O O Nb", "tags": "110001111000001110101000011001101010100010010100000011001001111111111100121211121111221212211211111221221222122112122122212212122222111122121211111111111111111111111111111111111111", "positions_angstrom": [[1.262, 5.9, 14.463], [7.766, 3.11, 10.988], [5.775, 4.204, 5.507], [0.482, 7.724, 6.15], [7.397, 4.171, 7.516], [2.899, 3.617, 9.882], [5.32, 10.023, 10.432], [5.814, 10.406, 13.527], [7.194, 3.782, 12.308], [7.151, 4.893, 6.07], [1.87, 5.605, 8.385], [2.647, 4.184, 8.396], [4.549, 8.046, 6.408], [10.038, 4.964, 7.381], [6.935, 2.819, 9.606], [9.2, 3.792, 10.61], [5.82, 7.084, 9.837], [0.224, 9.252, 5.606], [7.316, 7.781, 9.854], [6.677, 8.81, 7.521], [5.005, 9.5, 14.518], [1.114, 0.074, 6.058], [10.056, 5.0, 5.75], [2.691, 8.866, 8.311], [0.391, 0.531, 7.426], [10.45, 1.803, 12.329], [2.567, 3.74, 11.461], [0.072, 7.45, 7.725], [1.223, 1.496, 5.277], [10.254, 6.003, 9.893], [9.722, 0.315, 14.501], [8.544, 4.627, 5.246], [3.065, 9.14, 9.831], [0.797, 4.043, 5.27], [1.936, 10.157, 13.452], [3.434, 2.932, 5.561], [6.677, 10.276, 9.604], [5.918, 7.465, 7.039], [4.088, 4.281, 7.66], [10.306, 6.548, 5.268], [5.633, 5.651, 13.637], [8.363, 1.619, 7.611], [0.286, 5.98, 8.406], [8.072, 1.545, 11.483], [2.669, 10.062, 6.111], [1.673, 8.64, 16.915], [9.507, 0.617, 8.234], [7.537, 9.067, 8.866], [5.611, 6.534, 8.331], [2.092, 7.518, 6.098], [8.942, 9.605, 8.338], [4.738, 3.371, 6.464], [5.632, 1.485, 13.746], [9.946, 0.987, 9.763], [7.131, 2.637, 8.001], [1.788, 3.089, 7.523], [1.138, 4.485, 11.561], [5.706, 2.26, 7.234], [6.842, 6.506, 6.102], [7.175, 8.834, 20.366], [3.872, 0.085, 9.965], [9.006, 9.64, 13.564], [4.632, 5.943, 12.425], [9.583, 5.874, 12.382], [5.524, 6.084, 11.012], [5.513, 10.027, 11.976], [4.768, 8.417, 10.015], [1.982, 8.717, 10.845], [9.559, 0.9, 11.325], [10.129, 5.008, 11.185], [1.808, 2.898, 5.886], [3.081, 8.616, 6.746], [1.16, 4.429, 16.99], [2.194, 9.442, 25.343], [9.616, 0.373, 21.595], [5.694, 9.44, 25.339], [4.346, 8.836, 20.231], [0.414, 7.324, 21.223], [1.062, 0.891, 19.454], [3.945, 3.042, 24.906], [3.812, 0.756, 19.604], [3.825, 2.023, 21.207], [6.093, 4.958, 17.917], [6.801, 7.114, 15.89], [3.947, 4.512, 23.515], [7.447, 4.511, 23.524], [5.347, 4.495, 19.746], [2.203, 6.999, 25.288], [0.306, 8.918, 19.878], [0.444, 4.515, 23.527], [7.444, 3.038, 24.91], [2.222, 0.586, 21.698], [5.604, 0.785, 21.59], [9.194, 6.998, 25.295], [3.859, 7.193, 21.227], [0.511, 1.94, 21.11], [9.397, 3.804, 14.853], [9.042, 9.987, 18.233], [3.745, 5.892, 19.69], [2.198, 4.191, 25.335], [7.448, 1.786, 23.324], [5.735, 10.261, 19.73], [3.953, 7.04, 23.329], [0.437, 1.789, 23.329], [0.48, 5.9, 19.799], [5.697, 5.629, 23.812], [0.442, 9.76, 23.53], [7.447, 7.038, 23.333], [2.188, 5.899, 21.742], [3.943, 9.76, 23.523], [9.192, 4.189, 25.343], [9.323, 4.562, 19.914], [2.082, 4.648, 20.156], [3.946, 8.291, 24.916], [2.29, 9.822, 19.996], [0.444, 8.294, 24.923], [9.194, 5.63, 23.819], [5.31, 3.385, 21.513], [5.696, 1.746, 25.275], [7.445, 8.29, 24.92], [3.943, 1.785, 23.324], [2.573, 8.04, 15.653], [7.447, 9.758, 23.525], [5.696, 6.996, 25.289], [6.237, 2.046, 17.255], [0.443, 3.042, 24.913], [3.548, 3.368, 19.431], [5.696, 0.374, 23.806], [0.447, 7.041, 23.338], [9.192, 9.441, 25.347], [2.193, 0.377, 23.812], [5.692, 4.188, 25.336], [7.592, 6.932, 21.125], [3.581, 7.115, 12.576], [1.197, 7.198, 17.475], [2.13, 3.186, 21.58], [2.193, 1.75, 25.28], [9.193, 0.378, 23.813], [7.16, 2.409, 21.156], [2.198, 5.631, 23.813], [9.134, 8.275, 21.565], [9.191, 1.747, 25.286], [9.167, 2.923, 21.192], [9.253, 5.796, 21.698], [9.008, 5.834, 16.509], [9.344, 8.153, 13.964], [6.108, 2.534, 19.206], [7.657, 0.746, 20.026], [4.577, 3.552, 14.649], [2.011, 6.013, 16.088], [9.495, 9.909, 11.989], [0.563, 9.674, 16.408], [2.025, 2.132, 15.053], [6.63, 3.329, 15.638], [7.916, 2.178, 14.03], [2.315, 1.982, 17.667], [9.54, 0.363, 16.665], [10.368, 1.969, 16.931], [4.921, 8.575, 16.49], [5.781, 10.562, 17.756], [9.796, 4.126, 16.622], [2.172, 8.349, 21.406], [0.565, 3.401, 19.58], [7.438, 10.091, 13.657], [7.312, 4.445, 20.471], [2.676, 9.442, 17.914], [6.143, 7.684, 18.32], [8.971, 9.744, 20.22], [3.76, 4.532, 12.237], [1.481, 7.826, 12.991], [5.686, 6.233, 21.491], [8.718, 3.75, 18.104], [8.065, 5.994, 14.1], [2.603, 2.316, 12.25], [7.812, 1.019, 16.263], [4.385, 2.292, 16.684], [7.208, 6.403, 17.595], [8.35, 6.456, 19.261], [3.707, 5.404, 16.035], [1.474, 1.361, 13.498]]}, "run_times": ["melt and quench of 2 cells with the learned potential PET-MAD, 64 runs (180 atoms): 2,250 to 5,180 s each on 4 vCPUs (AMD EPYC, Intel Xeon).", "r²SCAN relaxation, 128 runs (180 atoms): 137 to 967 s each on 16 vCPUs (AMD EPYC, Intel Xeon).", "HSE06 single point, 4 runs (180 atoms): 591 to 1,078 s each on 16 vCPUs (AMD EPYC, Intel Xeon)."]}